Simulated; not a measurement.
{"material": "amorphous B₅₁Si₄₉ oxynitride with 30% N", "nominal_atomic_percent": {"B": 20.26, "N": 18.08, "O": 42.19, "Si": 19.46}, "how_its_cells_were_made": "The learned potential PET-MAD-S 1.6 cooled 6 melts of about 99 atoms (starting temperature 3700 to 4400 K) at 100 to 120 K/ps, with its pressure corrected to DFT's, to 45% of their starting temperature, and then to 300 K in a few ps. VASP, in r²SCAN+rVV10 without spin, then relaxed each glass's atoms and volume at 0 K. Springs kept the hot anions from pairing. So fast a quench leaves more disorder than a real glass has, and the composition may really crystallise or unmix.", "caution": "Some of these results are doubtful; see the notes after them.", "cell": "Number 1 of 6. One cell's values scatter about the glass's.", "atoms_in_the_cell": {"B": 20, "N": 18, "O": 41, "Si": 19}, "structure": {"method": "A learned potential's quench, last relaxed in r²SCAN+rVV10 by our DFT code.", "cubic_cell_side_angstrom": 10.94, "positions_angstrom": {"B": [[6.2, 1.05, 2.0], [8.85, 4.88, 1.25], [5.12, 2.08, 7.6], [1.45, 0.93, 6.13], [10.01, 1.06, 3.07], [8.29, 10.0, 3.26], [3.14, 0.97, 7.86], [0.53, 3.39, 9.24], [1.33, 7.94, 4.07], [5.67, 6.1, 8.6], [7.46, 3.09, 8.65], [4.33, 7.22, 2.27], [0.87, 8.45, 2.33], [6.08, 3.3, 6.48], [4.02, 6.01, 6.85], [9.32, 2.14, 9.95], [1.0, 10.59, 4.08], [3.24, 6.57, 4.48], [8.32, 0.37, 7.56], [3.6, 2.25, 5.57]], "N": [[8.75, 9.84, 0.15], [10.38, 2.57, 8.97], [9.19, 10.92, 2.54], [9.34, 5.19, 2.66], [6.32, 2.77, 7.84], [7.66, 8.81, 2.63], [5.74, 5.94, 9.87], [5.77, 6.59, 1.87], [1.06, 9.3, 3.52], [4.88, 8.46, 3.13], [5.44, 6.19, 7.21], [6.93, 4.22, 5.84], [3.03, 2.39, 4.27], [0.45, 0.92, 3.53], [8.27, 6.18, 6.45], [4.8, 2.57, 6.23], [1.56, 4.15, 9.24], [0.66, 7.15, 3.04]], "O": [[7.75, 5.21, 0.58], [5.57, 10.04, 5.16], [1.99, 6.74, 10.15], [7.36, 7.68, 0.04], [1.46, 10.76, 5.4], [3.82, 5.84, 5.51], [10.28, 8.1, 6.47], [8.17, 4.19, 8.29], [0.76, 3.63, 2.97], [9.0, 10.67, 8.52], [2.48, 1.88, 1.96], [4.34, 1.26, 8.36], [9.84, 3.78, 6.4], [9.62, 1.38, 0.09], [2.78, 1.43, 6.54], [5.18, 1.99, 2.15], [3.58, 6.38, 3.2], [6.48, 6.78, 4.52], [7.99, 2.28, 9.62], [3.74, 0.04, 3.37], [9.48, 2.33, 2.95], [1.27, 8.85, 7.99], [8.84, 1.5, 6.99], [0.25, 10.33, 9.89], [2.17, 0.29, 8.44], [9.57, 7.49, 1.48], [7.13, 10.9, 7.04], [3.62, 7.59, 1.09], [0.49, 6.32, 8.06], [9.87, 8.25, 9.08], [0.47, 1.73, 6.52], [1.17, 8.6, 1.04], [3.08, 5.92, 7.83], [8.15, 10.39, 4.58], [9.75, 3.88, 0.83], [7.66, 8.54, 6.17], [6.17, 10.91, 2.82], [7.18, 1.17, 1.07], [2.28, 7.51, 4.92], [9.27, 7.41, 4.24], [2.75, 9.26, 10.13]], "Si": [[8.63, 0.4, 0.96], [5.02, 10.02, 3.6], [6.37, 7.63, 3.08], [9.95, 6.77, 2.91], [9.68, 9.75, 9.67], [8.91, 7.58, 5.8], [10.14, 2.41, 7.25], [1.55, 2.25, 3.26], [1.62, 9.89, 9.18], [6.62, 5.95, 5.88], [2.42, 7.97, 0.17], [8.43, 4.55, 6.72], [7.08, 9.97, 5.72], [3.79, 1.59, 2.87], [10.17, 3.72, 2.44], [1.82, 5.76, 8.85], [6.52, 6.31, 0.37], [8.32, 8.45, 1.06], [0.0, 7.84, 7.91]]}}, "density": {"method": "The volume that VASP's r²SCAN+rVV10 gave after the learned potential's quench.", "known_error": "It was 4% from the measured density (root mean square) in 45 oxide glasses and dense films.", "g_per_cm3": 2.1}, "thermal_conductivity": {"method": "Calculated by the harmonic theory of Allen and Feldman, in r²SCAN+rVV10 without spin, by our plane-wave PAW DFT code. That relaxed the cell's atoms again at its volume, to 0.003 eV/Å, and found its force constants by perturbation theory, at 500 eV and Γ. They were interpolated to 4×4×4 wavevectors, with the long-ranged forces of the Born charges. A mode's diffusivity sums its couplings to the others by the heat flux, and we gave that sum's delta function a Gaussian's standard deviation of 2 meV, which is four spacings of the lower half of the modes. The modes have Bose–Einstein statistics, and the structure is frozen at every temperature. Anharmonicity, the long free paths of sound waves, any electrons' heat and a film's interfaces are left out.", "known_error": "It usually reads low, and it failed its check on films. For about 55 bulk oxide glasses at room temperature, it gave a median 0.8 of the measured value, and 0.65 to 1.1 for eight in ten. About a quarter of those were measured as diffusivities, which we multiplied by our own heat capacities. For 19 oxide and nitride films the median was 0.8 too, but that range was 0.5 to 1.6, and it predicted the changes between one laboratory's films no better than assuming none. In–Zn and In–Ga–Zn oxides read 0.45 to 0.75, and no oxide of Hf or Zr could be checked. Other temperatures are nearly unchecked, and the cold values can be much lower still, as Si₃N₄'s was at 100 K.", "at_300_k_w_per_m_k": 0.816, "along_x_y_and_z_at_300_k_w_per_m_k": [0.894, 0.699, 0.856], "by_temperature_w_per_m_k": {"100 K": 0.378, "150 K": 0.536, "200 K": 0.655, "250 K": 0.746, "300 K": 0.816, "400 K": 0.918, "500 K": 0.984, "600 K": 1.03}}, "dielectric_response": {"method": "Perturbation theory in r²SCAN+rVV10 by our DFT code, on a shifted 2×2×2 mesh, with the ions' part from the harmonic modes at Γ. One soft mode can dominate that part in a cell.", "known_error": "These weren't themselves checked against measurements. In 356 oxide cells both constants were a median 2% above those of a method in VASP, whose static constant erred by about 25% against measured oxides. That one was 1.6 to 1.8 times too high for five of nine films with much La or Zr, and only 0.4 to 0.6 of the four highest measured constants, those of Nb₂O₅, SrTa₂O₆, LaLuO₃ and a bismuth borate.", "electronic_dielectric_constant": 2.48, "static_dielectric_constant": 4.23, "mean_born_charges_e": {"B": 2.14, "N": -1.94, "O": -1.67, "Si": 3.19}}, "notes_on_the_results": {"caution": ["In this cell, as last relaxed in r²SCAN+rVV10 by our DFT code, boron has only two neighbours within 2 Å at 2 of 20 sites. The learned potential's fast quench often leaves such atoms, which a real glass needn't have. In r²SCAN+rVV10, cells with them typically have a harmonic mode at 1,800 to 2,100 cm⁻¹, which cells without them lack."]}, "run_times": ["r²SCAN+rVV10 relaxation, perturbation theory with a field and Allen–Feldman sums in our DFT code (98 atoms): 403 s on 16 vCPUs (AMD EPYC)."]}